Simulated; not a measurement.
{"formula": "PbSe", "space_group": "Cmcm", "property": "surface energy and band edges", "of": {"face": "(0 0 1)", "termination": "half a plane of PbSe, with PbSe at 2.22 Å beneath it as cut"}, "method": {"name": "r²SCAN+rVV10 on a slab, with HSE06 for the band edges that are marked so", "program": "dft", "known_error": "In our tests on ten faces, ionisation energies were on average 0.4 eV off in HSE06 and 0.8 in r²SCAN, and up to 1.1 and 1.7 too low (MgO), and seven faces' affinities 0.3 and 0.4 eV off on average, and up to 0.9 and 1.2; the surface energy is untested."}, "notes": ["Layers, chains or molecules can stay where the learned potential left them, with forces under the limit, so the outer atoms' moves are unsure.", "The cut leaves half of one plane on each side, and a face that ends in a whole plane can have very different values.", "The cut breaks 15.6 Pb–Se (3.08 Å) bonds per nm², for the two new faces together.", "The slab is bare and stoichiometric. A learned potential (PET-OMat) chose its cut and starting positions, from which r²SCAN+rVV10 relaxed it, with its middle held. A reconstruction may have been missed.", "The remaining notes are on the crystal's structure and ground state.", "A real form can lie above another if it is made at high pressure or temperature. DFT can also misrank two forms, as r²SCAN puts rutile above anatase, and hcp Co above bcc.", "Without spin–orbit coupling, the gap in r²SCAN+rVV10 of a compound of Pb, Bi or Po can be far wider than the real one, as it is in PbTe and Bi₂Te₃.", "With spin–orbit coupling a gap in r²SCAN+rVV10 is usually too narrow, so it needn't be nearer the real one than the gap without."], "values": {"surface_energy_J_per_m2": 0.5, "ionisation_energy_eV": 4.95, "electron_affinity_eV": 3.79, "ionisation_energy_hse06_eV": 5.04, "electron_affinity_hse06_eV": 3.71, "gap_at_face_eV": 1.16, "tensile_surface_stress_averaged_over_directions_N_per_m": 0.3, "outer_atoms_move_out_from_slab_middle_A": {"Se": -0.07, "Pb": -0.28}}, "measured": ["Measured on PbSe (Fm-3m): electron affinity 4.2 eV."], "structure": {"cell": {"a": 4.276, "b": 11.998, "c": 4.431}, "sites": [["Pb", "4c", 0, 0.1284, 0.25], ["Se", "4c", 0, 0.3624, 0.25]], "relaxed_in": "r²SCAN+rVV10", "starting_structure": "a calculated one from the Materials Project", "slab": {"atoms": 48, "thickness_A": 26.6, "surface_cell": {"a": 6.37, "b": 8.55, "gamma": 70.4}}}, "ground_state": {"method": "r²SCAN+rVV10", "program": "dft", "energy_above_hull_meV_per_atom": 35, "magnetic_order": "none"}, "notes_on_the_results": {"notes": ["The values leave out spin–orbit coupling, which takes the crystal's gap from 1.16 to 0.69 eV, and can move both band edges.", "Another cut of this face gives 0.51 J/m².", "The remaining notes are on the crystal's structure and ground state.", "The crystal lies 35 meV per atom above another structure of this formula, a measured one (COD 9011360) in space group Fm-3m."]}, "run_times": {"this_property": ["The learned potential PET-OMat, first guess at the structure, which DFT may not use (4 atoms): 10 s on 4 vCPUs (AMD EPYC).", "The learned potential PET-OMat, screening and relaxations of candidate slabs, 4 runs (at most 128 atoms): from 25 s (1 face) to 91 s (12 faces) on 16 vCPUs (AMD EPYC), summing to 3.4 min.", "r²SCAN+rVV10 relaxation in a fixed cell, 8 runs (cell with vacuum): from 12 s (16 atoms, 16 k-points, 5 steps) to 45 s (48 atoms, 6 k-points, 5 steps) on 16 vCPUs (AMD EPYC), summing to 3.4 min.", "r²SCAN+rVV10 single point, 7 runs (cell with vacuum): from 11 s (28 atoms, 12 k-points) to 53 s (48 atoms, 12 k-points) on 16 vCPUs (AMD EPYC), summing to 2.6 min.", "r²SCAN+rVV10 single point, 9 runs: from 5 s (4 atoms, 150 k-points) to 26 s (32 atoms, 4 k-points, cell with vacuum) on 4 vCPUs (AMD EPYC), summing to 2.0 min.", "r²SCAN+rVV10 single point with band energies, 4 runs (cell with vacuum): from 25 s (24 atoms, 25 k-points, bands at 32 k-points) to 1.7 min (48 atoms, 12 k-points, bands at 20 k-points) on 16 vCPUs (AMD EPYC), summing to 3.5 min.", "r²SCAN+rVV10 single point with band energies, 2 runs (4 atoms, bands at 1 k-point): 3 s (144 k-points) and 3 s (75 k-points) on 4 vCPUs (AMD EPYC).", "HSE06 single point with band energies (4 atoms, 144 k-points, bands at 8 k-points): 12 s on 16 vCPUs (AMD EPYC).", "HSE06 single point, 4 runs (cell with vacuum): from 1.8 min (16 atoms, 9 k-points) to 8.3 min (32 atoms, 4 k-points) on 16 vCPUs (AMD EPYC), summing to 21 min.", "Together these used 9.2 vCPU-hours.", "These runs were for 4 cuts of its faces together."]}}